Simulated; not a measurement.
{"property": "migration barrier of a dopant or an impurity", "host": "WSe2", "host_structure": "bulk 2H", "guest": "Ge", "defect": "interstitial Ge", "charge": 0, "unpaired_electrons": 2, "choice_of_charge": "A rough first look in r²SCAN tried the charges +4, +2 and 0, and set aside +4, for which it had no lowest form that held its carriers. This one was taken as the lowest of the rest over part of the gap. It needn't be the stable one at a given Fermi level.", "definition": "The highest point of the lowest path that was found on which the guest can travel without end in at least one direction, counted from the defect's lowest form (a form is a relaxed local minimum), at a fixed charge and spin. As for diffusion in equilibrium, the path needn't pass through that form, though a guest that starts there has to get out of it first. The guest may take a host atom's site while that atom stays beside it (within 3.3 Å for the lowest form, unless the path has a lower one, and about 4.7 Å on the way, or 0.3 Å more in the larger cell). It leaves out the energy to form the defect, and any trapping at others.", "method": "Plane-wave PAW DFT in our DFT code, on the host's measured lattice (Schutte et al., 1987, doi:10.1016/0022-4596(87)90057-0), with the supercell fixed and all atoms free, but for one far atom in each layer, whose two coordinates along the layer were fixed to keep the layers in register. Forms were relaxed from many starts and joined by climbing-image elastic bands, in r²SCAN at 420 eV, in 72 sites with one mean-value k-point. The search then went on from its low forms and hops in 192 sites with one mean-value k-point. In all it took 211 relaxations and 142 bands in r²SCAN. r²SCAN's barrier is from single points on the deciding structures, at 520 eV with 2×2×2 k-points. HSE06's adds to each of those the change from r²SCAN to HSE06 in the 72-site cell, where both relaxed the forms and the bands. HSE06 had no search of its own. The number of unpaired electrons was held, and a path on which it changes could be lower. There is no zero-point, thermal, spin–orbit or added dispersion term.", "known_errors": "Against measured barriers of interstitials, r²SCAN missed 13 in covalent semiconductors, mostly silicon, by 0.11 eV on average (at worst 0.75 too low); 5 of H, Li and He in TiO₂, SnO₂ and In₂O₃ by 0.42 eV on average (at worst 1.15 too low); and 10 loosely measured ones, most in nitrides, by 0.43 eV on average (at worst 1.15 too low). HSE06 did about as well. None was of a halogen or in HfO₂, ZrO₂ or Al₂O₃, and a measured barrier can include trapping or be along a harder direction. The search can miss a lower form or path. A second one, with other random starts and twice the effort, moved 3 of 97 barriers by over 0.1 eV. VASP, on the same structures, came within 0.02 eV of 18 r²SCAN barriers of closed-shell defects in hosts with a gap, on average, and 0.11 at worst.", "doubts": ["Some of these results are doubtful; see the notes after them."], "migration_barrier_eV": {"r2SCAN": 0.78, "HSE06": 0.74}, "r2SCAN_barrier_is_for_travel": "within the (0 0 1) plane", "directions": {"about": "These are r²SCAN's as relaxed, and those by extent count from form A. Directions and planes are in the conventional cell, and stand for their equivalents, which together may span more dimensions than one path does. All but the lowest had a lighter search, and so are upper bounds.", "r2SCAN_barriers_by_extent_of_travel_eV": {"within the (0 0 1) plane": 0.8, "in all three dimensions": 2.39}}, "path": {"about": "Structures and energies here are r²SCAN's as relaxed, before the final single points, and energies count from form A. A letter stands for all of a form's copies by symmetry, and a hop may be taken either way. Up to five of the lowest forms are listed, with those on the path. Other atoms than those named may lie well off their sites.", "forms": {"A": {"r2SCAN_energy_eV": 0.0, "is": "Ge between the sites. Nearest to the guest are 6 Se at 2.56 to 2.60 Å."}, "B": {"r2SCAN_energy_eV": 0.79, "is": "Ge between the sites. Nearest to the guest are 1 Se at 2.31 Å and 3 Se at 2.52 to 2.61 Å."}, "C": {"r2SCAN_energy_eV": 0.85, "is": "Ge 0.4 Å from a site of Se, with a displaced Se atom 2.2 Å from it. Nearest to the guest are 1 Se at 2.18 Å and 3 W at 2.42 to 2.50 Å."}, "D": {"r2SCAN_energy_eV": 0.88, "is": "Ge 0.6 Å from a site of Se, with a displaced Se atom 2.1 Å from it. Nearest to the guest are 1 Se at 2.13 Å and 3 W at 2.43 to 2.44 Å."}, "E": {"r2SCAN_energy_eV": 1.31, "is": "Ge between the sites, with a displaced Se atom 2.2 Å from it. Nearest to the guest are 1 Se at 2.20 Å, 2 Se at 2.54 to 2.58 Å and 2 W at 2.55 to 2.65 Å."}}, "hops": [{"hop": 1, "between": ["A", "B"], "largest_moves": "Ge by 1.9 Å", "r2SCAN_energies_along_it_eV": [0.01, 0.09, 0.58, 0.75, 0.8], "is_the_highest": true}], "a_sequence_of_hops_that_repeats": [1, 1], "at_the_highest_saddle": "Nearest to the guest are 1 Se at 2.31 Å and 3 Se at 2.52 to 2.61 Å."}, "other_spins_with_energies_over_this_lowest_form": [{"unpaired_electrons": 0, "is_a_closed_shell": true, "lowest_form_eV": {"r2SCAN": 0.01, "HSE06": 0.0}, "top_of_its_path_eV": {"r2SCAN": 0.63, "HSE06": 0.56}}], "r2SCAN_as_relaxed_by_sites_in_the_supercell_eV": {"72": 0.94, "192": 0.8, "72, for the larger cell's form and saddle": 0.93}, "structures": {"about": "The cells are the host's measured ones. The atoms are those within 4.5 Å of the guest, in Å from it, as r²SCAN relaxed them. The saddle needn't lie beside the lowest form.", "space_group": "P6_3/mmc (194)", "conventional_cell_ang": [[3.282, 0.0, 0.0], [-1.641, 2.842, 0.0], [0.0, 0.0, 12.96]], "supercell_ang": [[13.128, 0.0, 0.0], [-6.564, 11.369, 0.0], [0.0, 0.0, 25.92]], "lowest_form": ["Ge 0.00 0.00 0.00", "Se 0.01 1.90 1.71", "Se -0.01 -1.91 -1.71", "Se 1.66 0.99 -1.71", "Se -1.66 -0.99 1.71", "Se -1.69 0.99 -1.71", "Se 1.68 -0.99 1.71", "W 1.65 -0.93 -3.35", "W -1.65 0.93 3.35", "W -1.67 -0.92 -3.35", "W 1.67 0.92 3.36", "W -0.02 1.92 -3.36", "W 0.02 -1.92 3.37", "Se 3.27 -1.87 -1.65", "Se -3.27 1.87 1.65", "Se 3.29 1.87 1.66", "Se -3.29 -1.88 -1.65", "Se -0.01 3.80 -1.66", "Se 0.01 -3.80 1.66"], "highest_saddle": ["Ge 0.00 0.00 0.00", "Se 0.13 -0.12 -2.30", "Se 0.11 1.90 1.65", "Se -1.60 -1.09 1.63", "Se 1.78 -1.06 1.59", "W 0.10 -0.09 3.26", "Se -1.50 2.71 -1.90", "Se -3.12 -0.11 -1.90", "Se 1.72 2.71 -1.90", "Se -1.52 -2.90 -1.90", "Se 3.36 -0.11 -1.90", "Se 1.74 -2.91 -1.90", "Se -3.16 1.79 1.54", "Se 3.38 1.80 1.54", "W 0.11 1.89 -3.69", "W -1.61 -1.10 -3.69", "Se 0.10 -3.88 1.53", "W 1.85 -1.10 -3.70"]}, "notes_on_the_results": {"doubts": ["r²SCAN's barrier changed by -0.14 eV from the smaller supercell to the larger, so it may not be converged in the cell's size. The larger has twice as many layers but is only 15% wider, so the guest is hardly more dilute along them.", "If the spin changes on the way, to 0 unpaired electrons, the barrier in r²SCAN could be as low as 0.63 eV. The crossing between the spins wasn't calculated.", "If the spin changes on the way, to 0 unpaired electrons, the barrier in HSE06 could be as low as 0.56 eV. The crossing between the spins wasn't calculated."]}, "warnings_in_any_run_including_those_set_aside": {"cutoff_below_recommended": "The cutoff of 420 eV is below the recommended 500 eV.", "changed_orbitals": "An atom's p, d or f electrons moved to other orbitals or atoms between two SCF runs.", "neb_end_point": "The last end point has a residual force of 0.119 eV/Å, so the barrier from this end point is underestimated.", "barrier_in_doubt": "The path is highest at an end point, so it has no barrier, to the accuracy of force_tolerance.", "lost_moment": "An atom or the cell lost its initial magnetic moment.", "changed_spin": "The magnetic moment of an atom or the cell changed by 0.2 Bohr magnetons between two SCF runs.", "neb_electronic_states": "The barrier may be based on energies from two different electronic states.", "band_order_not_read": "Two electronic states cross at the path's highest point.", "gap_may_close": "The band gap may be spurious or overestimated because this calculation uses exact exchange with too few k-points.", "changed_order": "The magnetic order differs from the initial order or from that of an earlier SCF run."}, "run_times": ["a first look at one charge, with several r²SCAN relaxations side by side, in our DFT code (73 atoms): 238 s on 16 vCPUs (AMD EPYC).", "a stretch of the search, which is many r²SCAN relaxations and elastic bands, in our DFT code, 7 runs (73 atoms): 2,318 to 7,367 s each on 16 vCPUs (AMD EPYC).", "r²SCAN single point, in our DFT code, 6 runs (73 atoms): 17 to 43 s each on 16 vCPUs (AMD EPYC).", "a stretch of the search, which is many r²SCAN relaxations and elastic bands, in our DFT code, 7 runs (193 atoms): 2,893 to 8,044 s each on 32 vCPUs (AMD EPYC, Intel Xeon).", "r²SCAN single point, at the higher cutoff and on the finer mesh, in our DFT code, 4 runs (193 atoms): 452 to 580 s each on 16 vCPUs (AMD EPYC).", "relaxations in r²SCAN and then in HSE06, in our DFT code, 2 runs (73 atoms): 206 to 390 s each on 16 vCPUs (AMD EPYC).", "elastic bands in r²SCAN and then in HSE06, with their ends' relaxations, in our DFT code, 5 runs (73 atoms): 1,322 to 2,537 s each on 16 vCPUs (AMD EPYC).", "HSE06 single point, in our DFT code, 2 runs (73 atoms): 101 to 296 s each on 16 vCPUs (AMD EPYC).", "r²SCAN single points that test a closed shell against spin-polarised states, in our DFT code (193 atoms): 944 s on 32 vCPUs (AMD EPYC).", "r²SCAN and HSE06 single points that test a closed shell against spin-polarised states, in our DFT code, 2 runs (73 atoms): 736 to 952 s each on 16 vCPUs (AMD EPYC).", "r²SCAN single point, at the higher cutoff and on the finer mesh, in our DFT code, 3 runs (193 atoms): 630 to 748 s each on 32 vCPUs (AMD EPYC).", "elastic bands in r²SCAN and then in HSE06, with their ends' relaxations, in our DFT code (73 atoms): 2,635 s on 32 vCPUs (AMD EPYC)."]}